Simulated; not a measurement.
{"formula": "MgCd7Te8", "space_group": "F-43m", "property": "point defect", "of": {"defect": "Fe on Mg's site"}, "method": {"name": "r²SCAN+rVV10 supercell at one k-point, searched from several starting structures in PBEsol, corrected for its size, and set against HSE06's band edges", "program": "VASP 6.6.1, with our DFT code for the band edges and the permittivity, and pydefect 0.10.1 for the correction", "known_error": "Twenty-nine levels of Ti to Cu, nearly all in tetrahedral semiconductors, were 0.2 eV from measured ones on average, but both in gaps of over 3.5 eV were 0.8 too high; formation energies were 0.5 eV off for Schottky and Frenkel pairs, nearly all in halides, and a like calculation of neutral oxygen vacancies was 0.8 eV off."}, "notes": ["Charges from +2 to −2 were calculated, in a supercell of 64 atoms whose images lie 13.0 Å apart. There, at one mean-value k-point, away from Γ, VASP relaxed 22 defect structures with PBEsol, and then, with r²SCAN+rVV10, the best at each charge that the defect held. A relaxation stops, often at its first step in the second functional, once it is predicted to gain under 4 meV more in the first or 8 meV in the second, and that gain is counted. One that runs out of steps may have up to 50 meV left. The size correction (after Kumagai and Oba) uses a static permittivity of 9.9.", "Where Fe has a partly filled d or f shell, its levels are less sure, since r²SCAN misplaces such a shell.", "The remaining notes are on the crystal's structure and ground state.", "The gap in r²SCAN+rVV10 is typically 20 to 30% too narrow, by our tests.", "With spin–orbit coupling a gap in r²SCAN+rVV10 is usually too narrow, so it needn't be nearer the real one than the gap without."], "caution": "Some of these results are doubtful; see the notes after them.", "structure": {"cell": {"a": 13.013}, "sites": [["Mg", "4a", 0, 0, 0], ["Cd", "4b", 0.5, 0.5, 0.5], ["Cd", "24g", 0.0007, 0.25, 0.25], ["Te", "16e", 0.1236, 0.1236, 0.1236], ["Te", "16e", 0.625, 0.625, 0.625]], "relaxed_in": "r²SCAN+rVV10", "starting_structure": "an ordered model of a disordered alloy, made by putting other elements into a structure from the Materials Project or the Crystallography Open Database and relaxing it with the learned potential PET-OMat"}, "values": {"host_band_gap_eV": 1.76, "stable_charges": [1, 0, -1], "transition_levels": [{"charges": "+1/0", "above_valence_band_eV": 0.48, "below_conduction_band_eV": 1.28}, {"charges": "0/-1", "above_valence_band_eV": 1.69, "below_conduction_band_eV": 0.07}], "formation_energy_with_fermi_level_at_valence_band_top_eV": {"+1": 0.0, "0": 0.48, "-1": 2.17}, "formation_energy_with_fermi_level_in_mid_gap_eV": 0.48, "growth_for_these_energies": {"favours_the_defect": "most", "chemical_potentials_from_elements_at_0_K_eV": {"Fe": -0.1, "Mg": -1.96}, "in_equilibrium_with": ["solid CdTe from the Materials Project", "solid FeTe from the Materials Project"]}, "unpaired_electrons": {"+1": 5, "0": 4, "-1": 3}, "capture_of_a_carrier": {"charge_before": 1, "captures": "electron", "zero_phonon_line_eV": 1.28, "relaxation_energy_eV": 0.14, "mean_phonon_energy_meV": 17, "huang_rhys_factor": 8.3, "classical_barrier_to_nonradiative_capture_eV": 2.29, "emission_peak_if_radiative_eV": 1.14, "emission_width_at_300_K_eV": 0.2}}, "ground_state": {"method": "r²SCAN+rVV10", "program": "our DFT code", "energy_above_hull_meV_per_atom": 1, "magnetic_order": "none"}, "notes_on_the_results": {"notes": ["Aligned by the mean electrostatic potential, HSE06's valence-band top lies 0.23 eV below r²SCAN+rVV10's, and its conduction-band bottom 0.17 eV above r²SCAN+rVV10's, whose gap is 1.36 eV with the supercell's settings. These values leave out spin–orbit coupling, which narrows the ground state's gap by 0.26 eV. Unless it is said below, a deep level stays put while those edges move, so its depth changes by that edge's shift.", "At a charge of 0, with four unpaired electrons and 94% of the atoms' spin on one Fe, it has 4 Te at 2.66 Å, where Mg had 4 Te at 2.79 Å. At a charge of −1, with three unpaired electrons and 98% of the atoms' spin on one Fe, it has 4 Te at 2.62 Å, where Mg had 4 Te at 2.79 Å. At a charge of +1, with five unpaired electrons and 84% of the atoms' spin on one Fe, it has 4 Te at 2.62 Å, where Mg had 4 Te at 2.79 Å.", "These energies put the crystal 1 meV per atom above its competing phases of other formulas, which is within the functional's error, so it is taken as level with them, which narrows the chemical potentials' range or fixes them.", "At a charge of +1 the defect can capture an electron from the conduction-band bottom, which frees 1.28 eV. The atoms then move, by 1.5 amu^½ Å in mass-weighted distance, and give 0.14 eV to phonons, so the emission peaks at 1.14 eV. Of that relaxation, 0.05 eV is the correction for the cell's size, mostly for the ions' polarisation beyond it. The motion and its forces are only those within the cell. By the forces that set off that motion, the phonons' mean energy is 17 meV, and so the Huang–Rhys factor is 8.3. That makes the band 0.12 eV wide at half its height in the cold, and 0.20 eV at 300 K. The two states' parabolas cross 2.3 eV up, which is the classical barrier to capture without light. Any error in HSE06's gap passes into these energies. Stiff modes rule the phonons' mean energy, so the Huang–Rhys factor is a lower bound. This isn't the light of a transition within Fe's own d or f shells, which wasn't calculated. In our tests in GaN, this method's emission peaks were 0.15 to 0.9 eV too low.", "With the Fermi level at the valence-band top, the formation energy is 1.62 eV at a charge of +2 and 6.81 eV at −2. By these runs those charges are never stable, and in a larger cell the defect may not keep them.", "The level (0/−1) lies inside r²SCAN's own conduction band, and would leave the gap if it moved with that edge to HSE06's. The level (0/−1) lies so near the conduction-band bottom that the charge −1 may not be stable. An electron that might trap itself beside it wasn't sought. Only the nearest neighbours are listed, so longer bonds may be left out.", "The remaining notes are on the crystal's structure and ground state.", "The ground state's band edges weren't searched for again with spin–orbit coupling, so its gap with that may be too wide."]}, "run_times": {"this_property": ["Our DFT code, r²SCAN single point, 2 runs (16 atoms): 9 s (16 k-points) and 15 s (4×4×4 k-mesh) on 4 vCPUs (AMD EPYC).", "Our DFT code, r²SCAN single point with band energies, 3 runs (16 atoms): from 10 s (16 k-points, bands at 2 k-points) to 31 s (16 k-points, bands at 22 k-points) on 4 vCPUs, summing to 62 s.", "Our DFT code, HSE06 single point (16 atoms, 3×3×3 k-mesh): 90 s on 16 vCPUs (AMD EPYC).", "Our DFT code, r²SCAN DFPT Γ-point phonons, permittivity and Born charges with their ground state (16 atoms, 4×4×4 k-mesh, 4×4×4 k-mesh for the density and further k-points of its own for the field's response): 2.1 min on 16 vCPUs (AMD EPYC).", "pydefect, finite-size charge corrections, 25 runs: 2 to 3 s each on 4 vCPUs (AMD EPYC), summing to 63 s.", "Its runs, timed or not, include those on the perfect crystal, and any on an element, but not those behind its hull of competing phases."]}}